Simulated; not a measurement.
{"formula": "Nb3Cl8", "space_group": "P-3m1", "property": "refractive index and optical absorption", "method": {"name": "r²SCAN+rVV10 by independent particles, moved to HSE06's gap, without excitons, local fields, phonons or spin–orbit coupling", "program": "dft", "known_error": "We have no test on magnets, and in our tests on 54 other crystals with direct gaps over 1.2 eV, it missed the refractive index measured below the gap by 3% on average."}, "notes": ["In a magnet one shift for all transitions is crude, and those within an ion's own shell, which colour many such crystals, are missing. Local fields would lower the index and the absorption most for light polarised perpendicular to its layers. In our tests on four layered semiconductors, that index less the one within the layers was 0.2 to 0.6 too high, so a large birefringence may be half the real one, and a small one many times too small or of the wrong sign.", "The onsets share the error of HSE06's gap. We have no test on such magnets, and in our tests on 44 magnetic insulators of 3d metals HSE06 missed the measured gap by 0.7 eV on average.", "The remaining notes are on the crystal's structure and ground state.", "r²SCAN+rVV10 can choose the wrong magnetic order, or give one to a crystal that really has none."], "caution": "Some of these results are doubtful; see the notes after them.", "values": {"refractive_index_at_long_wavelengths": 2.58, "electronic_permittivity": 6.66, "refractive_index_at_589_nm": 2.68, "refractive_index_at_589_nm_by_polarisation": {"across c": 2.89, "along c": 2.19}, "birefringence_at_long_wavelengths": 0.617, "birefringence_at_589_nm": 0.701, "abbe_number": null, "onset_of_direct_absorption_at_1_per_μm_eV": 1.35, "onset_above_band_gap_eV": 0.23, "onset_of_direct_absorption_at_10_per_μm_eV": 1.59, "direct_absorption_at_589_nm_per_μm": 7.5, "efficiency_of_an_ideal_solar_cell_0.5_μm_thick_by_direct_absorption_percent": 20.4}, "structure": {"cell": {"a": 6.74, "c": 12.266}, "sites": [["Nb", "6i", 0.4714, 0.5286, 0.2465], ["Cl", "2d", "1/3", "2/3", 0.0971], ["Cl", "2d", "1/3", "2/3", 0.6437], ["Cl", "6i", 0.1643, 0.8357, 0.8636], ["Cl", "6i", 0.168, 0.832, 0.3804]], "relaxed_in": "r²SCAN+rVV10", "starting_structure": "a calculated one from the Materials Project"}, "ground_state": {"method": "r²SCAN+rVV10", "program": "dft", "energy_above_hull_meV_per_atom": 0, "magnetic_order": "antiferromagnetic", "kind_of_order_is_decided_in_this_method": false}, "notes_on_the_results": {"notes": ["Every transition is moved up by 0.65 eV, which makes the least direct gap 1.35 eV, as in HSE06. The band gap in HSE06 is 1.11 eV, and without phonons nothing is absorbed between the two.", "The transition across r²SCAN+rVV10's least direct gap, at K, is forbidden or nearly so: its Kane energy 2|p|²/m is under 0.01 eV. The first transition at that point whose mean Kane energy is 1 eV or more lies 2.34 eV higher.", "Up to 8 eV, the mean ε₂, smoothed, has 5 peaks, of which the lowest in energy and the most prominent are 7.4 at 1.7 eV, 2.0 at 2.8 eV, 7.7 at 3.9 eV and 8.8 at 4.6 eV.", "Light of 589 nm lies above the direct gap, so the index there is the real part of a complex one, which we haven't tested and which can change fast with the wavelength. The mean index rises by 0.7144 from 656 to 486 nm, for an Abbe number of 2.3, which doesn't count, since the crystal absorbs at or near those wavelengths.", "Sunlight (AM1.5G) offers 43.9 mA/cm² above the band gap of 1.11 eV, of which a film 500 nm thick on a mirror, with no reflection at its front, absorbs 27.3 by direct transitions. With only the radiative loss of a perfect absorber with that gap, a film's efficiency would be 20.4%.", "The remaining notes are on the crystal's structure and ground state.", "The magnetic order is undecided, since the lowest states are too close to rank with confidence.", "The gap depends on the order: in r²SCAN+rVV10 and on the same k-points, another state, with a net moment of 1.0 μB per formula unit, has a gap that is 0.12 eV narrower.", "In r²SCAN+rVV10, a gap as narrow as this crystal's is often half the real one, or less."]}, "run_times": {"this_property": ["HSE06 single point with band energies (22 atoms, 18 k-points, bands at 2 k-points, spin-polarised): 82 s on 16 vCPUs (AMD EPYC).", "r²SCAN+rVV10 single point with independent-particle optics, 2 runs (22 atoms, 108 k-points, spin-polarised): 62 s (1 k-point for the optics, 62 empty bands) and 20 min (121 empty bands) on 16 vCPUs (AMD EPYC).", "Together these used 5.9 vCPU-hours."]}}